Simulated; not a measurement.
{"formula": "C19H13ClO", "space_group": "Pc", "property": "effective masses", "method": {"name": "r²SCAN+rVV10 without spin–orbit coupling or phonons, as the bare bands' conductivity masses, averaged over each edge's carriers at 300 K", "program": "The DFT code and BoltzTraP2 26.3.1"}, "notes": ["A carrier's mass is the harmonic mean over directions.", "The distance to the next band is the least at one k-point, among the states within 0.1 eV of the edge.", "A density-of-states mass gives the effective density of states at 300 K, and can lie under the conductivity mass where a band isn't parabolic.", "Values are capped at 50 mₑ. A heavier mass is only rough, and the interpolation's noise can make it far too light.", "Coordinates of k are in the reciprocal axes of the conventional cell.", "The remaining notes are on the crystal's structure and ground state.", "In a crystal of molecules, the gap in r²SCAN+rVV10 was typically 35 to 45% narrower than by G₀W₀ in our tests."], "caution": "Some of these results are doubtful; see the notes after them.", "values": {"electron_mass_mₑ": 8.3, "electron_masses_by_direction_mₑ": {"along c": 3.0, "along b": "over 50", "normal to the bc plane": "over 50"}, "electron_density_of_states_mass_mₑ": 7.0, "effective_density_of_conduction_states_at_300_K_per_cm3": 4.6e+20, "conduction_bottom_at": "zone-boundary point k = (0.5, 0.5, 0)", "distance_to_the_next_conduction_band_eV": 0.09, "hole_mass_mₑ": 5.8, "hole_masses_by_direction_mₑ": {"along c": 3.3, "along b": 4.7, "normal to the bc plane": "over 50"}, "hole_density_of_states_mass_mₑ": 5.7, "effective_density_of_valence_states_at_300_K_per_cm3": 3.4e+20, "valence_top_at": "Γ", "distance_to_the_next_valence_band_eV": 0.12}, "structure": {"cell": {"a": 11.837, "b": 7.906, "c": 7.394, "beta": 96.25}, "sites": [["C", "2a", 0, 0.0022, 0], ["C", "2a", 0.0212, 0.2855, 0.393], ["C", "2a", 0.0433, 0.4159, 0.8279], ["C", "2a", 0.1158, 0.0076, 0.0673], ["C", "2a", 0.1378, 0.2811, 0.4676], ["C", "2a", 0.1572, 0.421, 0.9037], ["C", "2a", 0.1833, 0.1312, 0.5506], ["C", "2a", 0.2045, 0.4295, 0.4677], ["C", "2a", 0.4667, 0.0911, 0.395], ["C", "2a", 0.5123, 0.0656, 0.9465], ["C", "2a", 0.5326, 0.2341, 0.435], ["C", "2a", 0.6215, 0.0825, 0.0345], ["C", "2a", 0.642, 0.2228, 0.5287], ["C", "2a", 0.6853, 0.0614, 0.5761], ["C", "2a", 0.7071, 0.3759, 0.5697], ["C", "2a", 0.8035, 0.3898, 0.6836], ["C", "2a", 0.8633, 0.447, 0.2052], ["C", "2a", 0.9543, 0.1397, 0.4128], ["C", "2a", 0.9762, 0.4406, 0.3145], ["H", "2a", 0.0102, 0.2974, 0.7712], ["H", "2a", 0.1503, 0.1202, 0.1365], ["H", "2a", 0.2073, 0.3063, 0.9069], ["H", "2a", 0.2719, 0.131, 0.607], ["H", "2a", 0.2929, 0.4236, 0.5255], ["H", "2a", 0.382, 0.1009, 0.3238], ["H", "2a", 0.4989, 0.3577, 0.394], ["H", "2a", 0.6571, 0.2058, 0.0694], ["H", "2a", 0.6749, 0.4902, 0.5], ["H", "2a", 0.7707, 0.0472, 0.6436], ["H", "2a", 0.8376, 0.2826, 0.7627], ["H", "2a", 0.8654, 0.1425, 0.3614], ["H", "2a", 0.9461, 0.1101, 0.0204], ["O", "2a", 0.8228, 0.3191, 0.1276], ["Cl", "2a", 0.4321, 0.248, 0.9004]], "relaxed_in": "r²SCAN+rVV10", "starting_structure": "a measured one from the Crystallography Open Database"}, "ground_state": {"method": "r²SCAN+rVV10", "program": "dft", "energy_above_hull_meV_per_atom": 203, "magnetic_order": "none"}, "notes_on_the_results": {"notes": ["Electrons, whose edge lies at the zone-boundary point k = (0.5, 0.5, 0): 2.97 mₑ along c, 59 along b and 120 normal to the bc plane, with a harmonic mean of 8.29. Their density-of-states mass, with all bands and valleys, is 6.99 mₑ. At the edge's own wavevector, the next band lies 0.26 eV higher. Among the states within 0.1 eV of the edge, that vertical distance falls to about 0.09 eV.", "Holes, whose edge lies at Γ: 3.28 mₑ along c, 4.65 along b and 780 normal to the bc plane, with a harmonic mean of 5.75. Their density-of-states mass, with all bands and valleys, is 5.69 mₑ. At the edge's own wavevector, the next band lies 0.40 eV lower. Among the states within 0.1 eV of the edge, that vertical distance falls to about 0.12 eV.", "HSE06 puts the valence top at zone-boundary point k = (0.5, 0, 0), so the holes' masses may differ from these.", "The remaining notes are on the crystal's structure and ground state.", "Its volume ends 9% smaller than in the measured structure from which it began. The calculation leaves out thermal and zero-point expansion."], "on_the_method": {"known_error": "We have no test on crystals of molecules or on bands as narrow as its electrons' and holes', whose masses depend strongly on the functional, and whose real carriers often hop as small polarons."}}, "run_times": {"this_property": ["r²SCAN+rVV10 single point with band energies, 5 runs (68 atoms, 18 k-points): from 49 s (bands at 32 k-points) to 2.9 min (bands at 320 k-points) on 16 vCPUs (Intel Xeon), summing to 8.4 min.", "BoltzTraP2, band interpolation and Boltzmann transport (68 atoms, 6 bands, 395 irreducible k-points): 6 s on 4 vCPUs (AMD EPYC).", "Together these used 2.3 vCPU-hours."]}}